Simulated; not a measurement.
{"formula": "SrGeSe2", "space_group": "C2/c", "property": "orbital make-up of the electronic states", "method": {"name": "r²SCAN+rVV10, with Löwdin's projections of the states", "program": "our DFT code", "known_error": "In our tests on 61 crystals, our DFT code and VASP agreed within 0.05 eV on a centre and 1 point on a share nine times in ten, but another choice of orbitals often changes a share by 10 to 60% of itself, and typically moves a centre by 0.1 eV, or by 0.3 for an early metal's d and 0.7 for a metal's p."}, "notes": ["Our DFT code projects the states on free atoms' orbitals, made orthogonal by Löwdin's method, and our own script averages over energy, so counts and shares are approximate.", "A shell's centre is the mean energy of the middle 80% of its filled states, over all its element's atoms, and its marks are the means around their 10% and 90% points. Its count includes its share of the bonds, so a formally empty shell has one too.", "Energies are from the valence-band top, and states are counted down to −17 eV. A shell may have gaps between its marks, so its centre is a mean and needn't be a level. Weight in a distant band can pull a mark far out, and the centre too.", "The shares of the highest filled and the lowest empty state are means over any states that are degenerate with them. Those within 0.3 eV can differ, since a flatter band nearby can outweigh that state.", "The rest of the states lies in shells that aren't named, such as most elements' outer s, or in no orbital, as between the atoms. Most metals' empty p shells aren't projected on, so their neighbours' counts and shares take in part of that weight.", "The empty d shell of Sr is projected on for the shares, and not for the counts.", "The d shell of Sr is wide enough to take in part of the neighbours' states, so its weight in the filled states can be too high.", "These states are calculated without spin–orbit coupling, which would split Se 4p.", "The remaining notes are on the crystal's structure and ground state.", "The gap in r²SCAN+rVV10 is typically 20 to 30% too narrow, by our tests."], "structure": {"cell": {"a": 8.542, "b": 8.801, "c": 7.221, "beta": 123.76}, "sites": [["Sr", "4e", 0, 0.1305, 0.25], ["Ge", "4e", 0, 0.5868, 0.25], ["Se", "8f", 0.2224, 0.3998, 0.2384]], "relaxed_in": "r²SCAN+rVV10", "starting_structure": "a calculated one from the Alexandria database"}, "values": {"filled_shells": {"Ge 4s": {"electrons_per_atom": 1.9, "centre_eV": -6.55, "lower_mark_eV": -10.6, "upper_mark_eV": -0.7}, "Ge 4p": {"electrons_per_atom": 2.0, "centre_eV": null, "lower_mark_eV": null, "upper_mark_eV": -1.0}, "Se 4p": {"electrons_per_atom": 4.9, "centre_eV": -2.29, "lower_mark_eV": -4.5, "upper_mark_eV": -0.9}}, "shares_within_0.3_eV_of_the_valence_band_top_percent": {"Se 4p": 51, "Ge 4s": 26, "Ge 4p": 11, "Sr 4d": 10, "the rest": 2}, "shares_within_0.3_eV_of_the_conduction_band_bottom_percent": {"Ge 4p": 64, "Sr 4d": 12, "Se 4p": 7, "Ge 4s": 5, "the rest": 12}, "shares_of_the_highest_filled_state_percent": {"Se 4p": 50, "Ge 4s": 31, "Sr 4d": 14, "Ge 4p": 4, "the rest": 1}, "shares_of_the_lowest_empty_state_percent": {"Ge 4p": 66, "Sr 4d": 13, "Ge 4s": 5, "Se 4p": 5, "the rest": 12}}, "ground_state": {"method": "r²SCAN+rVV10", "program": "our DFT code", "energy_above_hull_meV_per_atom": 87, "magnetic_order": "none"}, "notes_on_the_results": {"notes": ["Part of Ge 4p lies far down, among the s bands, which pull its lower mark down to −10.9 eV, and can pull its centre too, which comes out at −3.54 eV, so neither is given as a value.", "The remaining notes are on the crystal's structure and ground state.", "Another structure of this formula, one from OQMD in space group Pmc2_1, lies 45 meV per atom below the crystal."]}, "run_times": {"this_property": ["Our DFT code, r²SCAN+rVV10 single point with density of states, 2 runs (8 atoms, 100 k-points, 900-point k-mesh for the density of states): 25 to 32 s each on 16 vCPUs (AMD EPYC).", "Of these, the runs added for the analysis of the shells (methods run: r²SCAN+rVV10) used 6.7 vCPU-minutes.", "Of these, the runs added for the analysis of the band edges (methods run: r²SCAN+rVV10) used 8.5 vCPU-minutes.", "A calculation may also rest on runs that weren't added for it."]}}